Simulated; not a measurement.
{"formula": "ScTiCu4In2", "space_group": "P4/mmm", "property": "surface energy and work function", "of": {"face": "(1 0 1)", "terminations": ["Cu, with Cu at 0.08 Å and 2 In at 0.95 Å beneath it as cut", "ScTi, with Cu at 0.86 Å beneath it as cut"]}, "method": {"name": "r²SCAN on a slab", "program": "dft", "known_error": "In our r²SCAN tests, work functions were 0.2 eV too low on average and up to 0.7 (37 faces of 16 crystals), and five elements' mean surface energies within 21% of measurement; compounds' are untested."}, "notes": ["The surface stress is rough: in our test on one face of a metal, it went from 0.8 to 1.9 N/m with the mesh and the thickness.", "The cut breaks 14.7 Cu–Cu (3.00 to 3.14 Å), 11.7 Cu–In (2.68 to 2.76 Å), 11.7 Sc–Cu (2.76 Å), 11.7 Ti–Cu (2.68 Å), 8.8 Sc–In (3.14 Å) and 8.8 Ti–In (3.14 Å) bonds per nm², for the two new faces together.", "The slab's two sides differ, so its energy and stress are their means, and any pair of numbers is in the order of the terminations.", "The slab is bare and stoichiometric. A learned potential (PET-OMat) chose its cut and starting positions, from which r²SCAN relaxed it, with its middle held. A reconstruction may have been missed, and no other thickness was tried."], "structure": {"cell": {"a": 4.437, "c": 6.281}, "sites": [["Sc", "1a", 0, 0, 0], ["Ti", "1d", 0.5, 0.5, 0.5], ["Cu", "4i", 0, 0.5, 0.2615], ["In", "1b", 0, 0, 0.5], ["In", "1c", 0.5, 0.5, 0]], "relaxed_in": "r²SCAN", "starting_structure": "a calculated one from the Open Quantum Materials Database", "slab": {"atoms": 24, "thickness_A": 10.9, "surface_cell": {"a": 4.44, "b": 7.69, "gamma": 90.0}}}, "values": {"mean_surface_energy_J_per_m2": 1.69, "work_function_eV": [3.88, 2.96], "mean_tensile_surface_stress_averaged_over_directions_N_per_m": 1.3, "outer_atoms_move_out_from_slab_middle_A": [{"Cu": -0.27}, {"Sc": -0.06, "Ti": -0.3}]}, "ground_state": {"method": "r²SCAN", "program": "dft", "energy_above_hull_meV_per_atom": 25, "magnetic_order": "none"}, "notes_on_the_results": {"notes": ["Another cut of this face gives 1.65 J/m²."]}, "run_times": {"this_property": ["The learned potential PET-OMat, first guess at the structure, which DFT may not use (8 atoms): 8 s on 4 vCPUs (AMD EPYC).", "The learned potential PET-OMat, screening and relaxations of candidate slabs, 4 runs (at most 112 atoms): from 25 s (1 face) to 3.1 min (13 faces) on 16 vCPUs (AMD EPYC), summing to 5.1 min.", "r²SCAN relaxation in a fixed cell, 4 runs (cell with vacuum): from 22 s (16 atoms, 81 k-points, 4 steps) to 2.1 min (48 atoms, 25 k-points, 5 steps) on 16 vCPUs (Intel Xeon), summing to 5.1 min.", "r²SCAN single point, 4 runs: from 45 s (24 atoms, 104 k-points, cell with vacuum) to 75 s (48 atoms, 56 k-points, cell with vacuum) on 16 vCPUs, summing to 3.9 min.", "r²SCAN single point, 4 runs: from 33 s (8 atoms, 1,859 k-points) to 86 s (8 atoms, 1,872 k-points) on 4 vCPUs (Intel Xeon), summing to 4.2 min.", "Together these used 4.0 vCPU-hours.", "These runs were for 4 cuts of its faces together."]}}